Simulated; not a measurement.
{"material": "amorphous Ge₁₄Sb₁₄As₈Te₆₄", "nominal_atomic_percent": {"As": 8.0, "Ge": 14.0, "Sb": 14.0, "Te": 64.0}, "how_its_cells_were_made": "A learned potential (a NEP) cooled 6 melts of about 100 atoms (starting temperature 1200 K) at 0.7 K/ps, under 0.3 GPa, and another, PET-MAD, annealed them. VASP, in r²SCAN+rVV10 without spin, then relaxed each glass's atoms and volume at 0 K. The melts were cooled under a load, which was chosen to bring six trial glasses near their measured densities. So fast a quench leaves more disorder than a real glass has, and the composition may really crystallise or unmix.", "cells": 6, "density": {"method": "The volume that VASP's r²SCAN+rVV10 gave after the learned potential's quench.", "known_error": "It was about 4% under the measured density in 32 chalcogenide glasses and films.", "g_per_cm3": 5.59}, "thermal_conductivity": {"method": "Calculated by the harmonic theory of Allen and Feldman, in r²SCAN+rVV10 without spin, by our plane-wave PAW DFT code. That relaxed each cell's atoms again at its volume, to 0.003 eV/Å, and found its force constants by perturbation theory, at 300 eV and Γ. They were interpolated to 4×4×4 wavevectors, with the long-ranged forces of the Born charges. Those forces are left out in cells 1, 3 and 4, and the levels there are smeared by 0.05 eV. A mode's diffusivity sums its couplings to the others by the heat flux, and we gave that sum's delta function a Gaussian's standard deviation of 0.27 to 0.28 meV, which is four spacings of the lower half of the modes. The modes have Bose–Einstein statistics, and the structure is frozen at every temperature. Anharmonicity, the long free paths of sound waves, any electrons' heat and a film's interfaces are left out.", "known_error": "It usually reads low, and it failed its check on changes. For about 35 chalcogenide glasses and films at room temperature, it gave a median of about 0.75 of the measured value, and 0.6 to 1.15 for eight in ten. Most bulk selenides read about 0.7, as did Ge₂Sb₂Te₅, the best-measured film, while one laboratory's films and two Te-rich glasses mostly read high. It followed the changes among bulk Ge–Ga–Se glasses, but among like tellurides it did worse than assuming none. Other temperatures are unchecked, and many such glasses soften or crystallise below 600 K.", "numerical_tests": "In tests on about ten chalcogenide cells, another k-point moved the value at 300 K by up to 4%, and the recommended 500 eV by about 1% at most. Leaving out the Born charges' forces lowered it by 2 to 6%. VASP's force constants, with our own sum, gave 7% more in one cell. Twice the atoms moved GeSe₂'s by −1 ± 3%.", "cautions": ["Some of these results are doubtful; see the notes after them."], "at_300_k_w_per_m_k": 0.145, "its_standard_error_over_the_cells": 0.006, "by_cell_at_300_k_w_per_m_k": {"1": 0.136, "2": 0.143, "3": 0.143, "4": 0.14, "5": 0.173, "6": 0.136}, "thermal_diffusivity_at_300_k_mm2_per_s": 0.123, "by_temperature_w_per_m_k": {"100 K": 0.137, "150 K": 0.142, "200 K": 0.144, "250 K": 0.145, "300 K": 0.145, "400 K": 0.146, "500 K": 0.146, "600 K": 0.146}, "notes_on_the_results": {"cautions": ["In cell 5, some interpolated modes away from Γ are imaginary, and are left out.", "Cell 3: Its response to a field was very uneven, or off by over 10% by the program's estimate, so it was run again without the field.", "Cell 4: Its response to a field was very uneven, or off by over 10% by the program's estimate, so it was run again without the field."]}}, "minimum_thermal_conductivity": {"method": "Cahill and Pohl's formula, for comparison, with the speeds of sound from Voigt's averages of VASP's r²SCAN+rVV10 elastic constants. For those a learned potential proposed how the ions follow a strain.", "known_error": "It reads high. For about 35 chalcogenides, the value at 300 K was a median 1.3 times the measured one, and 1.1 to 2.1 for eight in ten. Such cells' Young's moduli average about 14% under the measured ones, so the speeds are probably a little low.", "longitudinal_and_transverse_speeds_km_per_s": [2.24, 1.18], "at_300_k_w_per_m_k": 0.24, "at_high_temperature_w_per_m_k": 0.24}, "thermodynamics": {"method": "Our harmonic sums over the same r²SCAN+rVV10 modes of our DFT code, at constant volume.", "known_error": "They weren't checked against measurements. They leave out anharmonicity, expansion, the glass transition and the configurational entropy.", "heat_capacity_j_per_g_k": {"100 K": 0.177, "150 K": 0.197, "200 K": 0.205, "250 K": 0.209, "300 K": 0.212, "400 K": 0.214, "500 K": 0.215, "600 K": 0.216}, "vibrational_entropy_at_300_k_j_per_k_and_mole_of_atoms": 48.5, "zero_point_energy_mev_per_atom": 18.9}, "vibrations": {"method": "Our sums over the same harmonic r²SCAN+rVV10 modes and Allen–Feldman diffusivities of our DFT code, with the cells pooled. A participation ratio is 1 where all atoms share a mode's energy equally.", "known_error": "They weren't checked against measurements. In four cells of various glasses, VASP's wavenumbers agreed within about 5 cm⁻¹ (root mean square). So small a cell describes the lowest band poorly, and overstates a localised mode's participation ratio.", "columns": ["per cent of the modes", "their mean diffusivity in mm²/s", "per cent of the conductivity at 300 K", "their mean participation ratio at Γ", "per cent of the infrared intensity at Γ, by the Born charges of cells 2, 5 and 6"], "by_wavenumber_per_cm": {"0 to 20": [3.4, 0.485, 13.7, 0.4, 1.2], "20 to 40": [11.9, 0.266, 26.4, 0.48, 5.8], "40 to 60": [16.1, 0.188, 25.1, 0.49, 9.4], "60 to 80": [15.8, 0.135, 17.6, 0.44, 14.2], "80 to 100": [10.4, 0.088, 7.6, 0.33, 13.3], "100 to 120": [6.6, 0.051, 2.7, 0.18, 14.9], "120 to 140": [7.3, 0.044, 2.6, 0.2, 13.8], "140 to 160": [8.6, 0.035, 2.4, 0.16, 11.4], "160 to 180": [6.9, 0.021, 1.1, 0.11, 5.2], "180 to 200": [4.2, 0.009, 0.3, 0.06, 4.3], "200 to 220": [4.3, 0.007, 0.2, 0.05, 2.8], "220 to 240": [3.7, 0.005, 0.1, 0.04, 3.2], "240 to 260": [0.8, 0.001, 0.0, 0.03, 0.5], "260 to 280": [0.1, 0.0, 0.0, 0.02, 0.0]}}, "dielectric_response": {"method": "Perturbation theory in r²SCAN+rVV10 by our DFT code, on one shifted k-point, with the ions' part from the harmonic modes at Γ. One soft mode can dominate that part in a cell, so these are medians over cells 2, 5 and 6.", "known_error": "These weren't checked against measurements, and defect levels in a quenched cell's gap can inflate them. In 99 chalcogenide cells the electronic constant was a median 6% above that of a method in VASP, and the static one 9%. In cells 2, 5 and 6, the program warned that the k-points may be too few for this response.", "electronic_dielectric_constant": 21.3, "static_dielectric_constant": 51.2, "mean_born_charges_e": {"As": 0.82, "Ge": 2.15, "Sb": 3.62, "Te": -1.36}}, "run_times": ["r²SCAN+rVV10 relaxation, perturbation theory and Allen–Feldman sums in our DFT code, 3 runs (100 atoms): 2,782 to 3,133 s each on 16 vCPUs (AMD EPYC).", "r²SCAN+rVV10 relaxation, perturbation theory with a field and Allen–Feldman sums in our DFT code, 5 runs (100 atoms): 3,119 to 3,285 s each on 16 vCPUs (AMD EPYC)."]}